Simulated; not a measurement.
{"material": "amorphous Zr₀.₆Y₀.₄O₁.₈ on GaN", "family": "amorphous insulators on GaN and silicon carbide", "design": {"channel": "GaN", "host": "Zr", "guest": "Y", "share": 0.4, "nitrogen": 0}, "what": "one cell of amorphous Zr₀.₆Y₀.₄O₁.₈", "formula": "Y14Zr21O63", "method": "Quenched from the melt with the learned potential PET-MAD, which also gave the vibrations, and relaxed with its cell in r²SCAN (our DFT code). The gap with vibrations is from one snapshot, so its difference from the gap at rest is noisy. A gap is at Γ. It passes over one filled level for every 20 anions, and up to as many empty ones that are spread over fewer than ten atoms. The optical permittivity is from r²SCAN in VASP.", "check_against_measurements": {"summary": "Barriers for holes were compared with 18 photoemission values from three groups, mostly of simple oxides on GaN. A change of insulator within one group's values was 0.63 eV off, against 1.03 eV for predicting no change, but among the metal oxides alone it was hardly better than predicting no change. Barriers for electrons failed the same check (1.6 eV off, no better than no change), and oxynitrides, the interface's own dipole and the other properties are unchecked.", "properties": {"barrier for holes": {"bar": "missed, with an error in a change of 0.63 eV, where 0.5 was allowed and predicting no change gives 1.03", "least_change_taken_as_resolved": "0.65 eV"}}, "failed": {"barrier for electrons": "an error in a change of 1.63 eV, against a bar of 0.50 and 1.60 for predicting no change"}}, "caveats": ["The hybrid's gaps of these glasses can miss those of real films by about 2 eV either way. Silica's is 9.9 eV against a measured 8.9 (Afanas'ev and Stesmans, 2000), and MgO's barriers on GaN are 2.3 eV for holes and 0.1 for electrons, against a measured 1.2 and 2.8 (Supardan and colleagues, 2019)."], "caution": "Some of these results are doubtful; see the notes after them.", "quench_ps": 13.8, "partly_crystallised": false, "density_g_cm3": 5.024, "optical_permittivity_zz": 4.094, "gap_ev": {"r2scan": 4.327, "hse06": 5.388, "dielectric_dependent_pbe0": 6.092, "dielectric_dependent_pbe0_with_vibrations": 5.714}, "cations": {"Y": {"anions_around": 6.714, "median_bond_angstrom": 2.306}, "Zr": {"anions_around": 6.095, "median_bond_angstrom": 2.115}}, "largest_force_left_ev_angstrom": 0.044, "structure_from_learned_potential": {"lattice_angstrom": [[11.258, 0.0, 0.0], [0.0, 11.258, 0.0], [0.0, 0.0, 11.258]], "sites_fractional": [["O", 0.9386, 0.7446, 0.2002], ["O", 0.2294, 0.2921, 0.0779], ["O", 0.7511, 0.1983, 0.9921], ["O", 0.67, 0.917, 0.583], ["Y", 0.3385, 0.7198, 0.3517], ["Zr", 0.5003, 0.2431, 0.7256], ["O", 0.3371, 0.1652, 0.494], ["Y", 0.2851, 0.9822, 0.5279], ["Zr", 0.0773, 0.7774, 0.5138], ["O", 0.351, 0.5816, 0.2124], ["O", 0.5523, 0.1254, 0.5982], ["Y", 0.5972, 0.0808, 0.9912], ["O", 0.1704, 0.4061, 0.2734], ["O", 0.3943, 0.3138, 0.3223], ["O", 0.5952, 0.0848, 0.3507], ["Y", 0.8347, 0.634, 0.6122], ["O", 0.7792, 0.7625, 0.9971], ["O", 0.2192, 0.7707, 0.1955], ["Y", 0.4887, 0.4696, 0.9148], ["Zr", 0.0747, 0.825, 0.1138], ["O", 0.2308, 0.0978, 0.8919], ["O", 0.6747, 0.935, 0.8617], ["Zr", 0.3411, 0.4147, 0.1618], ["O", 0.2619, 0.7391, 0.8189], ["Zr", 0.5191, 0.9467, 0.2502], ["Zr", 0.5123, 0.2121, 0.4356], ["Zr", 0.2261, 0.2709, 0.4023], ["O", 0.9302, 0.2237, 0.2565], ["Y", 0.8326, 0.2829, 0.4371], ["O", 0.9219, 0.4618, 0.4839], ["O", 0.5369, 0.6033, 0.3536], ["O", 0.2142, 0.8895, 0.9959], ["O", 0.3106, 0.501, 0.9983], ["Y", 0.8881, 0.5861, 0.0807], ["Zr", 0.2089, 0.9355, 0.8169], ["Zr", 0.9863, 0.1189, 0.6397], ["Zr", 0.5542, 0.6106, 0.1778], ["O", 0.8676, 0.9729, 0.277], ["Zr", 0.0585, 0.5108, 0.3735], ["O", 0.5162, 0.4379, 0.114], ["O", 0.4376, 0.0488, 0.123], ["Zr", 0.664, 0.7017, 0.8812], ["Zr", 0.7744, 0.9294, 0.4464], ["Y", 0.3183, 0.7024, 0.0386], ["Zr", 0.0247, 0.0663, 0.3397], ["O", 0.6122, 0.3356, 0.8175], ["O", 0.5474, 0.7731, 0.747], ["O", 0.4721, 0.7779, 0.185], ["O", 0.8753, 0.2769, 0.6248], ["O", 0.4612, 0.3557, 0.5749], ["O", 0.0337, 0.1886, 0.0315], ["O", 0.9018, 0.4922, 0.752], ["O", 0.8115, 0.7377, 0.7694], ["O", 0.9567, 0.478, 0.2338], ["O", 0.175, 0.1638, 0.2738], ["Zr", 0.3859, 0.7232, 0.6867], ["Y", 0.183, 0.2899, 0.884], ["O", 0.501, 0.0963, 0.8261], ["O", 0.0551, 0.6705, 0.0041], ["Zr", 0.5512, 0.4991, 0.4924], ["O", 0.4182, 0.5655, 0.7638], ["O", 0.7243, 0.6457, 0.1811], ["O", 0.3911, 0.5997, 0.5376], ["O", 0.3752, 0.9241, 0.7024], ["O", 0.1102, 0.9399, 0.4339], ["O", 0.128, 0.6705, 0.3846], ["O", 0.8753, 0.0813, 0.4808], ["O", 0.646, 0.3411, 0.4284], ["O", 0.1487, 0.4639, 0.7659], ["O", 0.0385, 0.6357, 0.6178], ["O", 0.5148, 0.6601, 0.9871], ["O", 0.9526, 0.4105, 0.0075], ["O", 0.1378, 0.0143, 0.6643], ["O", 0.662, 0.5632, 0.5995], ["O", 0.0697, 0.1957, 0.4757], ["O", 0.3964, 0.909, 0.3796], ["Y", 0.8002, 0.3612, 0.8769], ["Zr", 0.8712, 0.8918, 0.8527], ["O", 0.9233, 0.9283, 0.0196], ["O", 0.7114, 0.5325, 0.9241], ["O", 0.884, 0.0374, 0.7555], ["O", 0.6721, 0.8456, 0.3238], ["Y", 0.2341, 0.0785, 0.0909], ["O", 0.6769, 0.9702, 0.1231], ["Zr", 0.0428, 0.3257, 0.1438], ["Y", 0.3075, 0.4535, 0.6515], ["Zr", 0.5654, 0.9576, 0.7173], ["Y", 0.0816, 0.6456, 0.8168], ["O", 0.8904, 0.7984, 0.4996], ["O", 0.3578, 0.3235, 0.798], ["O", 0.0782, 0.993, 0.181], ["O", 0.0431, 0.8435, 0.8035], ["Y", 0.8768, 0.0968, 0.1003], ["O", 0.0672, 0.2511, 0.7328], ["O", 0.2527, 0.7852, 0.5594], ["Zr", 0.7809, 0.8293, 0.1762], ["Zr", 0.0124, 0.4044, 0.6474], ["O", 0.1612, 0.4183, 0.5108]]}, "structure_after_r2scan": {"lattice_angstrom": [[11.042, 0.346, 0.104], [0.346, 10.977, 0.417], [0.104, 0.417, 11.394]], "sites_fractional": [["O", 0.9415, 0.7168, 0.2102], ["O", 0.2313, 0.2926, 0.0644], ["O", 0.7555, 0.1836, 0.9781], ["O", 0.6909, 0.8874, 0.6058], ["Y", 0.3579, 0.7081, 0.3457], ["Zr", 0.4985, 0.245, 0.7258], ["O", 0.3512, 0.155, 0.4943], ["Y", 0.2586, 0.9833, 0.5295], ["Zr", 0.0662, 0.7479, 0.5086], ["O", 0.3793, 0.5686, 0.2043], ["O", 0.5716, 0.1203, 0.6091], ["Y", 0.5885, 0.0888, 0.9977], ["O", 0.1831, 0.4181, 0.2617], ["O", 0.3989, 0.3002, 0.3163], ["O", 0.6041, 0.0666, 0.372], ["Y", 0.7966, 0.6888, 0.6294], ["O", 0.7144, 0.7186, 0.0842], ["O", 0.1806, 0.7144, 0.1945], ["Y", 0.4973, 0.4734, 0.9099], ["Zr", 0.0616, 0.8249, 0.0844], ["O", 0.2338, 0.1033, 0.8973], ["O", 0.6685, 0.9207, 0.8819], ["Zr", 0.3473, 0.4038, 0.1508], ["O", 0.2785, 0.7541, 0.8438], ["Zr", 0.5112, 0.9432, 0.2575], ["Zr", 0.5215, 0.2143, 0.438], ["Zr", 0.2279, 0.2697, 0.402], ["O", 0.9245, 0.2245, 0.2526], ["Y", 0.8341, 0.4098, 0.3699], ["O", 0.9728, 0.5488, 0.4404], ["O", 0.5429, 0.6045, 0.3394], ["O", 0.2241, 0.8891, 0.0181], ["O", 0.3133, 0.5086, 0.9956], ["Y", 0.8738, 0.565, 0.0691], ["Zr", 0.2165, 0.9491, 0.8264], ["Zr", 0.9804, 0.1476, 0.6225], ["Zr", 0.5759, 0.5807, 0.167], ["O", 0.8595, 0.975, 0.286], ["Zr", 0.0779, 0.5825, 0.2895], ["O", 0.5259, 0.4116, 0.0988], ["O", 0.4327, 0.0653, 0.1331], ["Zr", 0.6629, 0.72, 0.9089], ["Zr", 0.758, 0.9559, 0.4495], ["Y", 0.325, 0.7015, 0.0462], ["Zr", 0.0216, 0.059, 0.3437], ["O", 0.6107, 0.3329, 0.8139], ["O", 0.5618, 0.7557, 0.7554], ["O", 0.4617, 0.791, 0.1835], ["O", 0.9212, 0.3141, 0.5318], ["O", 0.4679, 0.3594, 0.5695], ["O", 0.0386, 0.1766, 0.0357], ["O", 0.8487, 0.4888, 0.7144], ["O", 0.8315, 0.7492, 0.8192], ["O", 0.9657, 0.4647, 0.218], ["O", 0.1611, 0.1719, 0.2641], ["Zr", 0.3859, 0.7273, 0.6916], ["Y", 0.1536, 0.2964, 0.876], ["O", 0.4977, 0.0884, 0.8302], ["O", 0.041, 0.6625, 0.0004], ["Zr", 0.5675, 0.5053, 0.4857], ["O", 0.4026, 0.5602, 0.761], ["O", 0.7345, 0.5028, 0.2104], ["O", 0.4147, 0.6244, 0.5389], ["O", 0.3833, 0.9275, 0.6933], ["O", 0.1122, 0.9096, 0.4275], ["O", 0.1841, 0.6396, 0.4209], ["O", 0.8876, 0.0698, 0.4867], ["O", 0.6441, 0.3482, 0.4132], ["O", 0.1347, 0.4768, 0.7515], ["O", 0.9983, 0.6551, 0.6516], ["O", 0.5123, 0.6535, 0.9901], ["O", 0.9655, 0.4025, 0.9901], ["O", 0.1314, 0.0321, 0.6847], ["O", 0.7223, 0.5577, 0.5187], ["O", 0.1107, 0.1416, 0.4786], ["O", 0.3869, 0.8998, 0.3888], ["Y", 0.8162, 0.3554, 0.8625], ["Zr", 0.8663, 0.9211, 0.8574], ["O", 0.8866, 0.9126, 0.0401], ["O", 0.7198, 0.5363, 0.9273], ["O", 0.8673, 0.0552, 0.7377], ["O", 0.6699, 0.8338, 0.3391], ["Y", 0.2286, 0.0759, 0.0955], ["O", 0.6684, 0.9753, 0.1386], ["Zr", 0.0561, 0.314, 0.1473], ["Y", 0.3003, 0.462, 0.636], ["Zr", 0.5659, 0.9571, 0.7197], ["Y", 0.0984, 0.6645, 0.8185], ["O", 0.8844, 0.8055, 0.4883], ["O", 0.3403, 0.3161, 0.7808], ["O", 0.0682, 0.9763, 0.1845], ["O", 0.0488, 0.8736, 0.8645], ["Y", 0.873, 0.1017, 0.1122], ["O", 0.9982, 0.2783, 0.7481], ["O", 0.2112, 0.7748, 0.6205], ["Zr", 0.7835, 0.8323, 0.2036], ["Zr", 0.9966, 0.4468, 0.6227], ["O", 0.1723, 0.3803, 0.5267]]}, "notes_on_the_results": {"known_limit": "Against 12 measured cases on GaN and SiC, ten of this method's conduction edges were within about 0.8 eV, as often high as low. MgO's was about 3 eV too low, and that of an oxide of Al and Ti 1.5 eV too high. So a change in the barrier for electrons between insulators was no better than predicting none. "}, "run_times": ["r²SCAN and HSE06 on the channel's crystal in our DFT code (4 atoms): 11 s on 16 vCPUs (Intel Xeon).", "melt, quench and vibrations of the glass with PET-MAD, 6 runs (98 atoms): 1,517 to 1,562 s each on 4 vCPUs (AMD EPYC).", "r²SCAN relaxation of the glass in our DFT code, 6 runs (98 atoms): 111 to 409 s each on 16 vCPUs (AMD EPYC).", "levels of the glass in our DFT code, once with HSE06 and twice with dielectric-dependent PBE0, 6 runs (98 atoms): 197 to 481 s each on 16 vCPUs (AMD EPYC, Intel Xeon).", "melt and quench of the insulator on the channel with PET-MAD, 10 runs (275 atoms): 709 to 1,829 s each on 16 vCPUs (AMD EPYC, Intel Xeon).", "r²SCAN relaxation of the stack in our DFT code, 10 runs (365 atoms): 313 to 678 s each on 16 vCPUs (AMD EPYC, Intel Xeon)."]}